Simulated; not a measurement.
{"step": "Ru(C2H5)* + O* → Ru(C2H4)* + OH*", "face": "Ru(0001)", "about": "Part of a network of reactions for the thermal atomic layer deposition of Ru on itself. The slab was cut from the crystal at rev-vdW-DF2's lattice (a = 2.711, c = 4.276 Å), and is 6.4 Å thick, with its lowest 50% of atoms held. In rev-vdW-DF2's tests of this slab with Cl, CO and an adatom, a finer k-mesh than the energies' moved an energy of adsorption by up to 0.01 eV (0.5%), a wider cell (where the site was the same) by 0.01 eV (0.6%), and more held layers by 0.07 eV (3.3%), where the percentages are of those energies' mean size.", "method": "Plane-wave PAW DFT in our DFT code. rev-vdW-DF2 made the structures and vibrations, from starts that learned potentials proposed, and r²SCAN+rVV10, optB88-vdW and RPBE are single points on those structures. optB88-vdW is close kin to rev-vdW-DF2, so their agreement shows little, and RPBE has no dispersion, so it binds large fragments too weakly. A star marks what is adsorbed. Each fragment is alone in its cell on a clean face, where a film that grows is crowded and rough. Energies are electronic, with no zero-point energy unless they say so. The slab is Ru64, with its lowest 32 atoms held, in a cell of 1.02 nm² by 25 Å, with a dipole correction. Its k-mesh is 2×2 shifted for structures and 3×3 shifted for energies, which are extrapolated from a Gaussian smearing of 0.2 eV. Each energy had a search for lower electronic states. rev-vdW-DF2's also tested for a magnet, and the other methods have spin only where it found one. Wavenumbers are with the slab held still, so by the reduced mass the stretch of a bond to one of its atoms is too low, by up to about half where that atom is much the lighter. Reactants and products are each at their lowest found, and apart, from runs that aren't among those timed here. Atoms count as bonded within 1.22 times the sum of their covalent radii plus 0.1 Å, and hollows of different stacking aren't told apart.", "search": "The learned potential PET-MAD began 18 scans and 40 guesses with the bonds half made, and refined the lowest, which it also tried at 24 other places. DFT tried 2 of the lowest paths, and a lower one may exist. Moves between sites and conformers are taken to be faster than the step. One calculator jumped between all these structures, which is the likely cause of any warning on its trajectory's energy.", "known_errors": ["Against 15 barriers of small molecules on Ru, Rh, Ir and NiAl, derived from measurements (three are those of functionals that match molecular beams, one of them RPBE), the mean absolute error was 0.41 eV (46% of the mean size) in rev-vdW-DF2, 0.50 (55%) in r²SCAN+rVV10, 0.35 (39%) in optB88-vdW and 0.16 (18%) in RPBE. On average rev-vdW-DF2 put the 7 from the gas 0.56 eV (77%) too low, the 5 splittings on the surface 0.29 eV (31%) too low and the 3 recombinations 0.28 eV (22%) too high. In rev-vdW-DF2, 29 differences between them of over 0.2 eV (0.87 on average) were 58% off, and 86% had the right sign. So rev-vdW-DF2 missed our pass mark (0.2 eV and 25%, with differences under 50% off and 85% right in sign). RPBE met it. Trends between faces are barely tested. No measured case had a halogen, a precursor or a large ligand, or was on Mo or a silicide.", "In all 26 whole reactions that were checked against tabulated enthalpies (of metal halides, carbonyls and RuO₄), all four methods put the way from the gaseous precursor to the film too far uphill, by a mean 1.6 to 1.9 eV a molecule (47% to 57% of the mean size). Their spread doesn't show this error, and how it's shared among the steps is unknown.", "A random 162 steps were searched again on PET-MAD alone, about three times as hard and from another seed. In rev-vdW-DF2 its top was over 0.1 eV lower (about 14% of a typical barrier) in 24, and that much higher in 11. Only 10 of the lower ones were converged saddles that lead to the products, and those were at most 0.5 eV lower.", "As a test of the program alone, VASP made r²SCAN+rVV10 single points on the same structures for 1099 steps of smaller fragments without spin. Its barriers differed from our DFT code's by a mean 0.004 eV (0.6% of their mean size), and by at most 0.03."], "outcome": "The top is a saddle that was converged on DFT's forces, with a negative curvature along its mode. DFT relaxations from its two sides gave the structures before and after it. Those could stop at 0.05 eV/Å, so either may be a shelf and no true minimum.", "top_above_the_reactants_eV": {"rev-vdW-DF2": 1.04, "r²SCAN+rVV10": 1.15, "optB88-vdW": 1.08, "RPBE": 1.14, "range": "0.11 eV, 10% of their mean size (0.11 eV without RPBE)"}, "reaction_energy_eV": {"rev-vdW-DF2": 0.38, "r²SCAN+rVV10": 0.33, "optB88-vdW": 0.51, "RPBE": 0.85, "range": "0.52 eV, 100% of their mean size (0.18 eV without RPBE)", "signs": "agree"}, "rates": {"about": "By transition-state theory, at kT/h over the highest in free energy of the top and the two sides, with no tunnelling, diffusion or count of equivalent paths. Where two fragments meet, a constant is per site, and is to be multiplied by both coverages. The adsorbate's atoms vibrate harmonically on a rigid slab, with imaginary modes and those under 50 cm⁻¹ raised to that, which understates the entropy of what is loosely bound.", "°C": [200, 300, 400], "forward": {"rev-vdW-DF2_zero_point_change_to_the_top_eV": -0.14, "rev-vdW-DF2_prefactor_over_the_top_at_300_°C_per_s": "2.3e+12", "log10_rate_constant_per_s": {"rev-vdW-DF2": [2.7, 4.4, 5.7], "r²SCAN+rVV10": [1.5, 3.5, 4.9], "optB88-vdW": [2.3, 4.1, 5.3], "RPBE": [1.6, 3.5, 4.9], "range": [1.2, 0.9, 0.8], "range_without_RPBE": [1.2, 0.9, 0.8]}}, "backward": {"rev-vdW-DF2_zero_point_change_to_the_top_eV": -0.07, "rev-vdW-DF2_prefactor_over_the_top_at_300_°C_per_s": "1.5e+13", "log10_rate_constant_per_s": {"rev-vdW-DF2": [6.8, 8.0, 8.7], "r²SCAN+rVV10": [5.2, 6.6, 7.6], "optB88-vdW": [7.8, 8.8, 9.4], "RPBE": [10.8, 11.2, 11.5], "range": [5.6, 4.6, 3.9], "range_without_RPBE": [2.6, 2.2, 1.8]}}}, "in_rev-vdW-DF2": {"apart": {"Ru(C2H5)*": "Ru to 3 Ru", "O*": "O to 3 Ru", "Ru(C2H4)*": "Ru to 3 Ru; C to 3 Ru", "OH*": "O to 3 Ru"}, "along_the_path": {"before": {"eV_against_the_top_on_the_structures_mesh": -0.79, "parting_C5–H7_Å": 1.19, "forming_H7–O9_Å": 2.76, "bonded": "Ru to 4 Ru; O to 3 Ru"}, "top": {"eV_against_the_top_on_the_structures_mesh": 0.0, "parting_C5–H7_Å": 1.54, "forming_H7–O9_Å": 1.25, "bonded": "Ru to 3 Ru; O to 3 Ru"}, "after": {"eV_against_the_top_on_the_structures_mesh": -0.3, "parting_C5–H7_Å": 2.62, "forming_H7–O9_Å": 0.98, "bonded": "Ru to 3 Ru; O to 3 Ru"}}, "at_the_top": {"bonds_to_the_slab_Å": {"Ru1–Ru(s)": [2.32, 2.43, 2.63], "O9–Ru(s)": [2.08, 2.08, 2.12]}, "own_bonds_Å": {"Ru1–C2": 2.08, "C2–H3": 1.1, "C2–H4": 1.09, "Ru1–C5": 2.27, "C2–C5": 1.45, "C5–H6": 1.1, "C5–H8": 1.09, "H7–O9": 1.25}, "bader_charge_e": -0.6, "bader_charges_e": {"Ru1": 0.22, "C2": -0.18, "H3": 0.04, "H4": 0.04, "C5": -0.22, "H6": 0.05, "H7": 0.38, "H8": 0.04, "O9": -0.96}, "work_function_eV": {"clean": 5.3, "with_it": 4.66}, "d_band_centre_of_the_bonded_atoms_when_clean_eV": -1.46, "largest_move_of_a_slab_atom_Å": 0.15, "wavenumbers_cm-1": "1330i 53 101 120 148 181 192 302 348 391 430 501 586 670 742 819 910 1056 1109 1212 1242 1392 1432 2988 2993 3063 3084", "structure_Å": "Ru1 0.00 0.00 1.85; C2 0.35 -0.24 3.89; H3 0.10 0.71 4.37; H4 1.37 -0.59 4.09; C5 -0.70 -1.20 3.64; H6 -0.42 -2.26 3.77; H7 -1.15 -1.69 2.25; H8 -1.71 -0.97 3.99; O9 -1.64 -2.46 1.40; Ru(s) -1.73 -0.87 0.07; Ru(s) -0.34 1.59 0.04; Ru(s) 1.15 -0.94 0.06; Ru(s) -3.08 -3.24 0.05; Ru(s) -0.30 -3.28 0.05"}}, "run_times": ["a search for a fragment's poses with the learned potential PET-MAD (72 atoms): 236 s on 16 vCPUs (AMD EPYC).", "a search for a step's saddles with the learned potential PET-MAD (73 atoms): 878 s on 16 vCPUs (AMD EPYC).", "rev-vdW-DF2 search for a saddle and its ends in our DFT code, with the learned potential PET-MAD choosing the steps (73 atoms): 630 s on 16 vCPUs (AMD EPYC).", "rev-vdW-DF2 relaxation of a slab in our DFT code (64 atoms): 29 s on 16 vCPUs (AMD EPYC).", "rev-vdW-DF2 single point on a slab in our DFT code, with a search for lower electronic states, 3 runs (64 to 73 atoms): 18 to 319 s each on 16 vCPUs (AMD EPYC).", "r²SCAN+rVV10 single point on a slab in our DFT code, with a search for lower electronic states, 2 runs (64 to 73 atoms): 115 to 140 s each on 16 vCPUs (AMD EPYC).", "optB88-vdW single point on a slab in our DFT code, with a search for lower electronic states, 2 runs (64 to 73 atoms): 35 to 48 s each on 16 vCPUs (AMD EPYC).", "RPBE single point on a slab in our DFT code, with a search for lower electronic states, 2 runs (64 to 73 atoms): 31 to 39 s each on 16 vCPUs (AMD EPYC).", "rev-vdW-DF2 force constants of an adsorbate by finite differences in our DFT code, 2 runs (73 atoms): 301 to 387 s each on 16 vCPUs (AMD EPYC)."]}